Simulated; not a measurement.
{"formula": "Pd6Pt5Sn", "space_group": "Cmmm", "property": "electric field gradients and quadrupole couplings", "method": {"name": "r²SCAN", "program": "dft", "known_error": "In our tests on 74 crystals, 83 quadrupole couplings of various elements lay typically 10% from the measured ones, and within 25% four times in five, though small ones can be far off."}, "notes": ["Spin–orbit coupling is left out, which can move the gradients at and beside Pt and Sn. In our tests it moved some heavy elements' by next to nothing, and Bi's in Bi₂Se₃ by over half."], "caution": "Some of these results are doubtful; see the notes after them.", "structure": {"cell": {"a": 3.955, "b": 11.874, "c": 7.857}, "sites": [["Pd", "4k", 0, 0, 0.2511], ["Pd", "8n", 0, 0.3326, 0.2488], ["Pt", "2b", 0.5, 0, 0], ["Pt", "4i", 0, 0.1651, 0], ["Pt", "4j", 0, 0.1672, 0.5], ["Sn", "2c", 0.5, 0, 0.5]], "relaxed_in": "r²SCAN", "starting_structure": "a calculated one from the Alexandria database"}, "values": {"sites": null}, "ground_state": {"method": "r²SCAN", "program": "dft", "energy_above_hull_meV_per_atom": 15, "magnetic_order": "none"}, "notes_on_the_results": {"notes": ["The gradients are for atoms at rest. Vzz is the tensor's principal value of largest size, in 10²¹ V/m², and η its asymmetry. A site's number counts its element's sites in the structure's order. None is given as a value, since a gradient at Pt didn't settle.", "At Pt1, Vzz = −4.43 along c and η = 0.44.", "The gradient at Pt2 didn't settle, since its Vzz of about −0.64 changes by 0.58 on a coarser mesh of k-points.", "At Pt3, Vzz = −2.98 along c and η = 0.08. A coarser mesh of k-points changes it by 8%.", "By Löwdin's projections, Pt1's d orbitals hold 9.01 electrons, and dxy + dx²−y² − (dxz + dyz)/2 − dz² is −0.15, with z along the axis of Vzz; Pt3's d orbitals hold 9.05 electrons, and dxy + dx²−y² − (dxz + dyz)/2 − dz² is +0.02, with z along the axis of Vzz. These counts move charge from anions to cations, so they compare only between sites with like neighbours, and to about 0.03 electron. A positive imbalance makes Vzz more positive, but uneven p orbitals, which aren't counted, often outweigh it.", "Vzz at other sites: Pd1 +3.75, Pd2 +2.58, Sn −0.37. Vzz at Sn is unsure, since it changes much with the k-points.", "At another element's site that isn't called unsure, a coarser mesh of k-points may change the gradient by up to a quarter, or by 0.04 × 10²¹ V/m² where it is small."]}, "run_times": {"this_property": ["r²SCAN single point with electric field gradients, 2 runs (12 atoms, 800 eV cutoff): 27 s (540 k-points) and 51 s (1,024 k-points) on 16 vCPUs (AMD EPYC).", "r²SCAN single point (12 atoms, 540 k-points): 17 s on 16 vCPUs (AMD EPYC).", "Together these used 25 vCPU-minutes."]}}